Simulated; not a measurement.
{"material": "Li(110) on Al-ended Ti₃AlC₂(0001) (312 MAX structure)", "family": "metal films on conducting carbides and nitrides", "design": {"metal": "Li(110)", "substrate": "Ti3AlC2(0001):Al"}, "interface": "Li(110) on Al-ended Ti₃AlC₂(0001) (312 MAX structure)", "metal_structure": "bcc", "model": "A clean film on a clean face, at 0 K. It is strained to a common cell with at least six of its atoms to a layer, and never to a smaller one or a multiple of that, even where the two lattices match, so it usually meets the face at many different sites. The work of adhesion is the work to part them, or twice the metal's surface energy if that is less. The contact angle follows from it by the Young–Dupré equation.", "method": "r²SCAN+rVV10 with PAW at 450 eV, in the DFT code. The learned potential PET-MAD searched for the face's reconstruction and the film's placing, and DFT relaxed the lowest that it found, with the ceramic's lower half held and the film's outer layers rigid. There is no dipole correction. Each material's crystal and surface energy, and an insulator's band edges, were calculated once beforehand, and aren't among this design's timed runs.", "check_against_measurements": {"summary": "The work of adhesion was compared with published wetting, mostly read at second hand (Samsonov 1980, Xiao 1996, Nicholas 1998, Frage 2002, and others). Nearly all is of liquid drops, whose works were divided by 0.78, the median ratio of the liquids' measured tensions to the calculated surface energies. Only six pairs on these crystals were scored, too few for a verdict. Changes between Ag, Cu, Co and Ni on TiN were 0.89 J/m² off, against 1.68 for predicting none. The one change of substrate was 2.7 J/m² off, against a single doubtful angle for Co on ZrN, so the least change is supported only for a change of metal. On TiN and TiC, Ag, Cu, Co and Sn came out 0.5 to 1.2 J/m² too high. Pairs that reacted in the laboratory or were disputed were left out, though some are allowed here, such as Co on TiC. The angle was not scored, and the height is unchecked. Those six are all on the rock salt structure. Two that were found later, Cu on Mo₂C and Ag on Ti₂SnC, were missed by 0.1 and 0.2 J/m². The second was calculated to wet fully, so its value is just twice silver's surface energy. The other structures are unchecked, as are films of Sb, Bi and compounds.", "properties": {"work of adhesion": {"bar": "missed, with an error in a change of 1.30 J/m² where at most 0.45 was allowed, on 4 independent changes where 8 were needed", "least_change_taken_as_resolved": "1.5 J/m²"}}}, "warnings": ["This face's ending names its highest atoms, or an ionic crystal's highest cation, which needn't make up its whole outer plane."], "caution": "Some of these results are doubtful; see the notes after them.", "work_of_adhesion_J_per_m2": 1.1, "work_to_part_J_per_m2": 1.89, "work_to_part_before_sides_relax_J_per_m2": 1.98, "work_to_part_by_PET_MAD_J_per_m2": 1.83, "given_back_as_sides_relax_J_per_m2": {"film": 0.06, "ceramic": 0.02}, "contact_angle_degrees": 0, "metal_surface_energy_J_per_m2": 0.55, "ceramic_surface_energy_mean_of_both_faces_J_per_m2": 2.29, "first_layer_above_highest_ceramic_atom_angstrom": 2.25, "first_layer_to_nearest_ceramic_atom": {"Li–Ti": {"least_angstrom": 4.52, "mean_angstrom": 4.55, "film_atoms": 10, "film_atoms_near_the_least": 10, "near_means_within_angstrom": 0.35}, "Li–C": {"least_angstrom": 5.87, "mean_angstrom": 5.89, "film_atoms": 10, "film_atoms_near_the_least": 10, "near_means_within_angstrom": 0.35}, "Li–Al": {"least_angstrom": 2.83, "mean_angstrom": 2.85, "film_atoms": 10, "film_atoms_near_the_least": 10, "near_means_within_angstrom": 0.35}}, "in_the_top_angstrom_of_a_cell_of_the_bare_face": "1 Al", "area_angstrom2": 81.3, "film_principal_strains": [0.0223, -0.0681], "angle_as_laid_between_film_shortest_in_plane_bond_and_face_shortest_repeat_degrees": 15.3, "k_mesh": [3, 3, 1], "crystals": ["Ti₃AlC₂ is indexed in P63/mmc, with a = 3.064 Å, c = 18.600 Å, as DFT relaxed it. It started from the Materials Project's entry mp-3747, which PET-MAD relaxed first."], "structure_relaxed_by_PET_MAD": {"cell_angstrom": [[-7.66, 2.653, 0.0], [0.0, -10.614, 0.0], [0.0, 0.0, 37.185]], "elements": ["Ti", "Ti", "Ti", "Ti", "Ti", "Ti", "Ti", "Ti", "Ti", "Ti", "C", "C", "C", "C", "C", "C", "C", "C", "C", "C", "Ti", "Ti", "Ti", "Ti", "Ti", "Ti", "Ti", "Ti", "Ti", "Ti", "C", "C", "C", "C", "C", "C", "C", "C", "C", "C", "Ti", "Ti", "Ti", "Ti", "Ti", "Ti", "Ti", "Ti", "Ti", "Ti", "Al", "Al", "Al", "Al", "Al", "Al", "Al", "Al", "Al", "Al", "Ti", "Ti", "Ti", "Ti", "Ti", "Ti", "Ti", "Ti", "Ti", "Ti", "C", "C", "C", "C", "C", "C", "C", "C", "C", "C", "Ti", "Ti", "Ti", "Ti", "Ti", "Ti", "Ti", "Ti", "Ti", "Ti", "C", "C", "C", "C", "C", "C", "C", "C", "C", "C", "Ti", "Ti", "Ti", "Ti", "Ti", "Ti", "Ti", "Ti", "Ti", "Ti", "Al", "Al", "Al", "Al", "Al", "Al", "Al", "Al", "Al", "Al", "Li", "Li", "Li", "Li", "Li", "Li", "Li", "Li", "Li", "Li", "Li", "Li", "Li", "Li", "Li", "Li", "Li", "Li", "Li", "Li", "Li", "Li", "Li", "Li", "Li", "Li", "Li", "Li", "Li", "Li", "Li", "Li", "Li", "Li", "Li", "Li", "Li", "Li", "Li", "Li"], "positions_angstrom": [[-4.596, -6.191, 5.5], [-7.66, -6.191, 5.5], [-3.064, -3.538, 5.5], [-6.128, -3.538, 5.5], [-1.532, -6.191, 5.5], [-4.596, -0.884, 5.5], [-7.66, -0.884, 5.5], [-3.064, -8.845, 5.5], [-6.128, 1.769, 5.5], [-1.532, -0.884, 5.5], [-3.064, -7.076, 6.523], [-6.128, -7.076, 6.523], [-1.532, -4.422, 6.523], [-4.596, -4.422, 6.523], [-7.66, -4.422, 6.523], [-3.064, -1.769, 6.523], [-6.128, -1.769, 6.523], [-1.532, -9.729, 6.523], [-4.596, 0.884, 6.523], [-7.66, 0.884, 6.523], [-1.532, -7.961, 7.852], [-4.596, -7.961, 7.852], [-7.66, -2.654, 7.852], [-3.064, -5.307, 7.852], [-6.128, -5.307, 7.852], [-1.532, -2.654, 7.852], [-4.596, -2.654, 7.852], [-7.66, 2.653, 7.852], [-3.064, -0.0, 7.852], [-6.128, -0.0, 7.852], [-4.596, -6.192, 9.13], [-0.0, -8.845, 9.13], [-3.064, -3.538, 9.13], [-6.128, -3.538, 9.13], [-1.532, -6.192, 9.13], [-4.596, -0.885, 9.13], [-0.0, -3.538, 9.13], [-3.064, -8.845, 9.13], [-6.128, 1.769, 9.13], [-1.532, -0.885, 9.13], [-3.064, -7.076, 10.205], [-6.128, -7.076, 10.205], [-1.532, -4.423, 10.205], [-4.596, -4.423, 10.205], [-0.0, -7.076, 10.205], [-3.064, -1.769, 10.205], [-6.128, -1.769, 10.205], [-1.532, -9.73, 10.205], [-4.596, 0.884, 10.205], [-0.0, -1.769, 10.205], [-1.532, -7.96, 12.492], [-4.596, -7.96, 12.492], [0.0, -5.307, 12.492], [-3.064, -5.307, 12.492], [-6.128, -5.307, 12.492], [-1.532, -2.653, 12.492], [-4.596, -2.653, 12.492], [0.0, 0.0, 12.492], [-3.064, 0.0, 12.492], [-6.128, 0.0, 12.492], [-3.062, -7.079, 14.782], [-6.126, -7.079, 14.783], [-1.531, -4.426, 14.782], [-4.594, -4.426, 14.782], [0.002, -7.079, 14.783], [-3.062, -1.772, 14.783], [-6.126, -1.772, 14.783], [-1.53, -9.732, 14.783], [-4.594, 0.881, 14.783], [0.001, -1.772, 14.783], [-4.595, -6.196, 15.858], [0.001, -8.849, 15.858], [-3.063, -3.542, 15.858], [-6.127, -3.542, 15.858], [-1.531, -6.196, 15.858], [-4.595, -0.889, 15.859], [0.001, -3.542, 15.858], [-3.063, -8.849, 15.858], [-6.127, 1.765, 15.858], [-1.531, -0.889, 15.858], [-1.531, -7.964, 17.159], [-4.595, -7.963, 17.158], [0.0, -5.309, 17.158], [-3.064, -5.31, 17.158], [-6.127, -5.31, 17.159], [-1.532, -2.656, 17.159], [-4.595, -2.656, 17.159], [-0.0, -0.002, 17.16], [-3.063, -0.002, 17.16], [-6.128, -0.002, 17.158], [-3.062, -7.08, 18.449], [-6.127, -7.08, 18.451], [-1.532, -4.427, 18.449], [-4.595, -4.427, 18.45], [0.002, -7.081, 18.45], [-3.063, -1.773, 18.453], [-6.127, -1.773, 18.449], [-1.53, -9.733, 18.454], [-4.594, 0.881, 18.45], [-0.001, -1.773, 18.451], [-4.594, -6.196, 19.533], [0.004, -8.846, 19.536], [-3.065, -3.543, 19.535], [-6.126, -3.539, 19.533], [-1.531, -6.194, 19.531], [-4.597, -0.885, 19.533], [-0.002, -3.542, 19.532], [-3.063, -8.846, 19.535], [-6.128, 1.765, 19.532], [-1.533, -0.888, 19.538], [-1.523, -7.95, 21.831], [-4.609, -7.976, 21.828], [-0.006, -5.315, 21.825], [-3.057, -5.329, 21.833], [-6.103, -5.295, 21.832], [-1.546, -2.671, 21.83], [-4.6, -2.636, 21.827], [0.006, -0.006, 21.83], [-3.076, 0.013, 21.832], [-6.147, -0.012, 21.823], [-6.128, -8.901, 24.085], [-7.607, -6.195, 24.067], [-6.12, -3.503, 24.083], [-4.617, -11.465, 24.087], [-4.594, -6.247, 24.092], [-3.131, -3.567, 24.074], [-1.547, -11.516, 24.058], [-3.011, -8.826, 24.076], [-9.167, -3.547, 24.112], [-7.71, -11.527, 24.084], [-9.005, -8.832, 26.786], [-8.366, -5.849, 26.75], [-7.48, -2.99, 26.712], [-6.65, -10.694, 26.698], [-6.028, -7.695, 26.7], [-5.208, -4.827, 26.691], [-4.377, -12.614, 26.725], [-3.72, -9.639, 26.72], [-2.973, -6.703, 26.698], [-2.059, -3.826, 26.71], [-7.716, -7.752, 29.228], [-6.95, -4.833, 29.228], [-6.184, -1.914, 29.228], [-5.418, -9.609, 29.228], [-4.652, -6.69, 29.228], [-3.886, -3.772, 29.228], [-3.12, -11.467, 29.228], [-2.354, -8.548, 29.228], [-9.248, -2.976, 29.228], [-8.482, -10.671, 29.228], [-9.248, -8.282, 31.685], [-8.482, -5.364, 31.685], [-7.716, -2.445, 31.685], [-6.95, -10.14, 31.685], [-6.184, -7.221, 31.685], [-5.418, -4.302, 31.685], [-4.652, -11.997, 31.685], [-3.886, -9.079, 31.685], [-3.12, -6.16, 31.685], [-2.354, -3.241, 31.685]]}, "structure_relaxed_by_DFT": {"cell_angstrom": [[-7.66, 2.653, 0.0], [0.0, -10.614, 0.0], [0.0, 0.0, 37.185]], "elements": ["Ti", "Ti", "Ti", "Ti", "Ti", "Ti", "Ti", "Ti", "Ti", "Ti", "C", "C", "C", "C", "C", "C", "C", "C", "C", "C", "Ti", "Ti", "Ti", "Ti", "Ti", "Ti", "Ti", "Ti", "Ti", "Ti", "C", "C", "C", "C", "C", "C", "C", "C", "C", "C", "Ti", "Ti", "Ti", "Ti", "Ti", "Ti", "Ti", "Ti", "Ti", "Ti", "Al", "Al", "Al", "Al", "Al", "Al", "Al", "Al", "Al", "Al", "Ti", "Ti", "Ti", "Ti", "Ti", "Ti", "Ti", "Ti", "Ti", "Ti", "C", "C", "C", "C", "C", "C", "C", "C", "C", "C", "Ti", "Ti", "Ti", "Ti", "Ti", "Ti", "Ti", "Ti", "Ti", "Ti", "C", "C", "C", "C", "C", "C", "C", "C", "C", "C", "Ti", "Ti", "Ti", "Ti", "Ti", "Ti", "Ti", "Ti", "Ti", "Ti", "Al", "Al", "Al", "Al", "Al", "Al", "Al", "Al", "Al", "Al", "Li", "Li", "Li", "Li", "Li", "Li", "Li", "Li", "Li", "Li", "Li", "Li", "Li", "Li", "Li", "Li", "Li", "Li", "Li", "Li", "Li", "Li", "Li", "Li", "Li", "Li", "Li", "Li", "Li", "Li", "Li", "Li", "Li", "Li", "Li", "Li", "Li", "Li", "Li", "Li"], "positions_angstrom": [[-4.596, -6.191, 5.5], [-7.66, -6.191, 5.5], [-3.064, -3.538, 5.5], [-6.128, -3.538, 5.5], [-1.532, -6.191, 5.5], [-4.596, -0.884, 5.5], [-7.66, -0.884, 5.5], [-3.064, -8.845, 5.5], [-6.128, 1.769, 5.5], [-1.532, -0.884, 5.5], [-3.064, -7.076, 6.523], [-6.128, -7.076, 6.523], [-1.532, -4.422, 6.523], [-4.596, -4.422, 6.523], [-7.66, -4.422, 6.523], [-3.064, -1.769, 6.523], [-6.128, -1.769, 6.523], [-1.532, -9.729, 6.523], [-4.596, 0.884, 6.523], [-7.66, 0.884, 6.523], [-1.532, -7.961, 7.852], [-4.596, -7.961, 7.852], [-7.66, -2.654, 7.852], [-3.064, -5.307, 7.852], [-6.128, -5.307, 7.852], [-1.532, -2.654, 7.852], [-4.596, -2.654, 7.852], [-7.66, 2.653, 7.852], [-3.064, -0.0, 7.852], [-6.128, -0.0, 7.852], [-4.596, -6.192, 9.13], [-0.0, -8.845, 9.13], [-3.064, -3.538, 9.13], [-6.128, -3.538, 9.13], [-1.532, -6.192, 9.13], [-4.596, -0.885, 9.13], [-0.0, -3.538, 9.13], [-3.064, -8.845, 9.13], [-6.128, 1.769, 9.13], [-1.532, -0.885, 9.13], [-3.064, -7.076, 10.205], [-6.128, -7.076, 10.205], [-1.532, -4.423, 10.205], [-4.596, -4.423, 10.205], [-0.0, -7.076, 10.205], [-3.064, -1.769, 10.205], [-6.128, -1.769, 10.205], [-1.532, -9.73, 10.205], [-4.596, 0.884, 10.205], [-0.0, -1.769, 10.205], [-1.532, -7.96, 12.492], [-4.596, -7.96, 12.492], [0.0, -5.307, 12.492], [-3.064, -5.307, 12.492], [-6.128, -5.307, 12.492], [-1.532, -2.653, 12.492], [-4.596, -2.653, 12.492], [0.0, 0.0, 12.492], [-3.064, 0.0, 12.492], [-6.128, 0.0, 12.492], [-3.062, -7.079, 14.782], [-6.126, -7.079, 14.783], [-1.531, -4.426, 14.782], [-4.594, -4.426, 14.782], [0.002, -7.079, 14.783], [-3.062, -1.772, 14.783], [-6.126, -1.772, 14.783], [-1.53, -9.732, 14.783], [-4.594, 0.881, 14.783], [0.001, -1.772, 14.783], [-4.595, -6.196, 15.858], [0.001, -8.849, 15.858], [-3.063, -3.542, 15.858], [-6.127, -3.542, 15.858], [-1.531, -6.196, 15.858], [-4.595, -0.889, 15.859], [0.001, -3.542, 15.858], [-3.063, -8.849, 15.858], [-6.127, 1.765, 15.858], [-1.531, -0.889, 15.858], [-1.531, -7.964, 17.159], [-4.595, -7.963, 17.158], [0.0, -5.309, 17.158], [-3.064, -5.31, 17.158], [-6.127, -5.31, 17.159], [-1.532, -2.656, 17.159], [-4.595, -2.656, 17.159], [-0.0, -0.002, 17.16], [-3.063, -0.002, 17.16], [-6.128, -0.002, 17.158], [-3.062, -7.08, 18.449], [-6.127, -7.08, 18.451], [-1.532, -4.427, 18.449], [-4.595, -4.427, 18.45], [0.002, -7.081, 18.45], [-3.063, -1.773, 18.453], [-6.127, -1.773, 18.449], [-1.53, -9.733, 18.454], [-4.594, 0.881, 18.45], [-0.001, -1.773, 18.451], [-4.594, -6.196, 19.533], [0.004, -8.846, 19.536], [-3.065, -3.543, 19.535], [-6.126, -3.539, 19.533], [-1.531, -6.194, 19.531], [-4.597, -0.885, 19.533], [-0.002, -3.542, 19.532], [-3.063, -8.846, 19.535], [-6.128, 1.765, 19.532], [-1.533, -0.888, 19.538], [-1.523, -7.95, 21.831], [-4.609, -7.976, 21.828], [-0.006, -5.315, 21.825], [-3.057, -5.329, 21.833], [-6.103, -5.295, 21.832], [-1.546, -2.671, 21.83], [-4.6, -2.636, 21.827], [0.006, -0.006, 21.83], [-3.076, 0.013, 21.832], [-6.147, -0.012, 21.823], [-6.128, -8.901, 24.085], [-7.607, -6.195, 24.067], [-6.12, -3.503, 24.083], [-4.617, -11.465, 24.087], [-4.594, -6.247, 24.092], [-3.131, -3.567, 24.074], [-1.547, -11.516, 24.058], [-3.011, -8.826, 24.076], [-9.167, -3.547, 24.112], [-7.71, -11.527, 24.084], [-9.005, -8.832, 26.786], [-8.366, -5.849, 26.75], [-7.48, -2.99, 26.712], [-6.65, -10.694, 26.698], [-6.028, -7.695, 26.7], [-5.208, -4.827, 26.691], [-4.377, -12.614, 26.725], [-3.72, -9.639, 26.72], [-2.973, -6.703, 26.698], [-2.059, -3.826, 26.71], [-7.716, -7.752, 29.228], [-6.95, -4.833, 29.228], [-6.184, -1.914, 29.228], [-5.418, -9.609, 29.228], [-4.652, -6.69, 29.228], [-3.886, -3.772, 29.228], [-3.12, -11.467, 29.228], [-2.354, -8.548, 29.228], [-9.248, -2.976, 29.228], [-8.482, -10.671, 29.228], [-9.248, -8.282, 31.685], [-8.482, -5.364, 31.685], [-7.716, -2.445, 31.685], [-6.95, -10.14, 31.685], [-6.184, -7.221, 31.685], [-5.418, -4.302, 31.685], [-4.652, -11.997, 31.685], [-3.886, -9.079, 31.685], [-3.12, -6.16, 31.685], [-2.354, -3.241, 31.685]]}, "work_of_adhesion_is_capped": "The calculated work to part is larger than the metal's own work of cohesion, so the work of adhesion is the latter. The work to part is the interface's, and a margin of under about 0.1 J/m² doesn't settle which would break first.", "notes_on_the_results": {"warnings": ["The first layer's atoms have moved sideways against one another by 1.1 Å in rms, so that layer has turned or rearranged under the rest of the film, and the results are for that structure. In PET-MAD this placing takes 1.83 J/m² to part, against a median of 1.82 for all 16."]}, "run_times": ["search of a film's placings with PET-MAD (160 atoms): 149 s on 16 vCPUs (AMD EPYC).", "r²SCAN+rVV10 relaxation of a slab, 5 runs (40 to 160 atoms): 44 to 222 s each on 16 vCPUs (AMD EPYC, Intel Xeon)."]}